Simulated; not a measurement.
{"formula": "Ca2Rh3IrSb4", "space_group": "P-4m2", "property": "plasma frequency and Fermi velocity", "method": {"name": "r²SCAN", "program": "The DFT code and BoltzTraP2 26.3.1", "known_error": "In our tests on 28 metals, its plasma frequencies missed the measured ones by 13% in the median and were mostly too high, most of all in the magnets Fe and FeSn, at 1.7 and 2.6 times the measured."}, "notes": ["BoltzTraP2 interpolated the bands from 105 irreducible k-points. The sums over the Fermi surface are at 300 K, without spin–orbit coupling. The plasma frequency is Drude's, unscreened. All electrons are taken to have one mean free path λ, which isn't calculated. Correlations that make electrons heavier are left out.", "These are the figures of the magnetic order that is given, and can change much with that order."], "caution": "The crystal's structure or ground state is in some doubt; see the notes after the results.", "values": {"plasma_frequency_eV": 3.74, "rms_fermi_velocity_1e5_m_per_s": 4.57, "resistivity_times_mean_free_path_1e-16_ohm_m2": 17.3, "lowest_plasma_frequency_eV": 1.63, "highest_plasma_frequency_eV": 4.43, "resistivity_times_mean_free_path_along_best_axis_1e-16_ohm_m2": 12.3, "resistivity_times_mean_free_path_along_worst_axis_1e-16_ohm_m2": 86.6, "spin_polarisation_of_current_percent": -1}, "structure": {"cell": {"a": 4.433, "c": 10.78}, "sites": [["Ca", "2g", 0, 0.5, 0.2453], ["Rh", "1a", 0, 0, 0], ["Rh", "2g", 0, 0.5, 0.6282], ["Ir", "1b", 0.5, 0.5, 0], ["Sb", "1c", 0.5, 0.5, 0.5], ["Sb", "1d", 0, 0, 0.5], ["Sb", "2g", 0, 0.5, 0.8665]], "relaxed_in": "r²SCAN", "starting_structure": "a calculated one from the Alexandria database"}, "ground_state": {"method": "r²SCAN", "program": "dft", "energy_above_hull_meV_per_atom": 66, "magnetic_order": "ferromagnetic", "kind_of_order_is_decided_in_this_method": false}, "notes_on_the_results": {"notes": ["The plasma frequency is 4.43 eV in the ab plane and 1.63 along c, with a root mean square of 3.74.", "The resistivity times λ is 12.3 × 10⁻¹⁶ Ω m² in the ab plane and 86.6 along c, with a harmonic mean of 17.3.", "The mean plasma frequency is 2.63 eV for the majority spin and 2.66 eV for the minority spin, which add in squares. In these sums the two spins have 0.31 and 0.23 states per eV and atom, with root-mean-square velocities of 4.21 and 5.02 × 10⁵ m/s. With one relaxation time, the current's spin polarisation is 1%, in favour of the minority spin.", "The remaining notes are on the crystal's structure and ground state.", "The magnetic order is undecided, since the lowest states are too close to rank with confidence. DFT often gives a metal weak moments that the real one lacks, so this one's may not be real."]}, "run_times": {"this_property": ["r²SCAN single point with band energies, 3 runs (10 atoms, 432 k-points, spin-polarised): from 48 s (bands at 50 k-points) to 1.9 min (bands at 320 k-points) on 16 vCPUs (Intel Xeon), summing to 3.9 min.", "BoltzTraP2, band interpolation and Boltzmann transport, 2 runs (10 atoms, 16 bands): 6 s (105 irreducible k-points) and 7 s (50 irreducible k-points) on 4 vCPUs (AMD EPYC).", "Together these used 62 vCPU-minutes."]}}